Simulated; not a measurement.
{"formula": "Sc13Mg2", "space_group": "P-1", "property": "plasma frequency and Fermi velocity", "method": {"name": "r²SCAN", "program": "The DFT code and BoltzTraP2 26.3.1", "known_error": "In our tests on 28 metals, its plasma frequencies missed the measured ones by 13% in the median and were mostly too high, most of all in the magnets Fe and FeSn, at 1.7 and 2.6 times the measured."}, "notes": ["BoltzTraP2 interpolated the bands from 2206 irreducible k-points. The sums over the Fermi surface are at 300 K, without spin–orbit coupling. The plasma frequency is Drude's, unscreened. All electrons are taken to have one mean free path λ, which isn't calculated. Correlations that make electrons heavier are left out.", "These are the figures of the magnetic order that is given, and can change much with that order."], "caution": "The crystal's structure or ground state is in some doubt; see the notes after the results.", "values": {"plasma_frequency_eV": 1.53, "rms_fermi_velocity_1e5_m_per_s": 1.44, "resistivity_times_mean_free_path_1e-16_ohm_m2": 32.9, "lowest_plasma_frequency_eV": 1.39, "highest_plasma_frequency_eV": 1.66, "resistivity_times_mean_free_path_along_best_axis_1e-16_ohm_m2": 28.8, "resistivity_times_mean_free_path_along_worst_axis_1e-16_ohm_m2": 39.3, "spin_polarisation_of_current_percent": 17}, "structure": {"cell": {"a": 6.281, "b": 7.958, "c": 8.272, "alpha": 65.74, "beta": 79.2, "gamma": 83.05}, "sites": [["Sc", "1a", 0, 0, 0], ["Sc", "2i", 0.1233, 0.4834, 0.7576], ["Sc", "2i", 0.197, 0.2209, 0.1554], ["Sc", "2i", 0.254, 0.9457, 0.5757], ["Sc", "2i", 0.3155, 0.6691, 0.9721], ["Sc", "2i", 0.3809, 0.4064, 0.3873], ["Sc", "2i", 0.4761, 0.14, 0.7968], ["Mg", "2i", 0.0645, 0.75, 0.3832]], "relaxed_in": "r²SCAN", "starting_structure": "a calculated one from the Alexandria database"}, "ground_state": {"method": "r²SCAN", "program": "dft", "energy_above_hull_meV_per_atom": 66, "magnetic_order": "ferromagnetic", "kind_of_order_is_decided_in_this_method": false}, "notes_on_the_results": {"notes": ["The plasma frequency is 1.66 eV at 22° from [01−1], 1.52 at 18° from a and 1.39 at 21° from [1−1−1], with a root mean square of 1.53.", "The resistivity times λ is 28.8 × 10⁻¹⁶ Ω m² at 24° from [01−1], 32.4 at 21° from a and 39.3 at 21° from [1−1−1], with a harmonic mean of 32.9.", "The mean plasma frequency is 1.17 eV for the majority spin and 0.98 eV for the minority spin, which add in squares. In these sums the two spins have 0.51 and 0.55 states per eV and atom, with root-mean-square velocities of 1.59 and 1.29 × 10⁵ m/s. With one relaxation time, the current's spin polarisation is 17%, in favour of the majority spin.", "The remaining notes are on the crystal's structure and ground state.", "The magnetic order is undecided, since the lowest states are too close to rank with confidence. DFT often gives a metal weak moments that the real one lacks, so this one's may not be real."]}, "run_times": {"this_property": ["r²SCAN single point with band energies, 11 runs (15 atoms, 288 k-points, spin-polarised): from 79 s (bands at 309 k-points) to 3.1 min (bands at 552 k-points) on 16 vCPUs, summing to 23 min.", "BoltzTraP2, band interpolation and Boltzmann transport, 4 runs (15 atoms): from 5 s (25 bands, 106 irreducible k-points) to 22 s (26 bands, 2,206 irreducible k-points) on 4 vCPUs (Intel Xeon), summing to 39 s.", "Together these used 6.1 vCPU-hours."]}}